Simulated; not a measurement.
{"formula": "Pd3RhTe2", "space_group": "Ibam", "property": "orbital make-up of the electronic states", "method": {"name": "r²SCAN, with Löwdin's projections of the states", "program": "our DFT code", "known_error": "In our tests on 61 crystals, our DFT code and VASP agreed within 0.05 eV on a centre and 1 point on a share nine times in ten, but another choice of orbitals often changes a share by 10 to 60% of itself, and typically moves a centre by 0.1 eV, or by 0.3 for an early metal's d and 0.7 for a metal's p."}, "notes": ["Our DFT code projects the states on free atoms' orbitals, made orthogonal by Löwdin's method, and our own script averages over energy, so counts and shares are approximate.", "A shell's centre is the mean energy of the middle 80% of its filled states, over all its element's atoms, and its marks are the means around their 10% and 90% points. Its count includes its share of the bonds, so a formally empty shell has one too.", "Energies are from the Fermi level, and states are counted down to −12 eV, or −17 for Te 5s and Te 5p. A shell may have gaps between its marks, so its centre is a mean and needn't be a level. Weight in a distant band can pull a mark far out, and the centre too.", "Densities of states are of both spins, and are converged to about 5%, except beside narrow peaks and in dips. Those at the Fermi level are averaged over about 0.1 eV, so beside a steep edge they take in its tail.", "The rest of the states lies in shells that aren't named, such as most elements' outer s, or in no orbital, as between the atoms. Most metals' empty p shells aren't projected on, so their neighbours' counts and shares take in part of that weight.", "These states are calculated without spin–orbit coupling, which would split Te 5p."], "values": {"filled_shells": {"Pd 4d": {"electrons_per_atom": 9.3, "centre_eV": -2.78, "lower_mark_eV": -4.9, "upper_mark_eV": -1.2}, "Rh 4d": {"electrons_per_atom": 8.4, "centre_eV": -2.72, "lower_mark_eV": -5.4, "upper_mark_eV": -0.8}, "Te 5s": {"electrons_per_atom": 1.8, "centre_eV": -12.57, "lower_mark_eV": -13.3, "upper_mark_eV": -5.8}, "Te 5p": {"electrons_per_atom": 4.0, "centre_eV": -4.87, "lower_mark_eV": -6.6, "upper_mark_eV": -1.0}}, "states_at_the_fermi_level_per_eV_per_atom": 0.71, "mean_states_per_eV_per_atom_in_ranges_from_the_fermi_level": {"−1.5 to 0 eV": 0.97, "−0.3 to 0 eV": 0.95, "0 to 0.3 eV": 0.68, "0 to 1.5 eV": 0.49}, "shares_at_the_fermi_level_percent": {"Pd 4d": 35, "Te 5p": 29, "Rh 4d": 23, "Te 5s": 4, "the rest": 9}, "states_at_the_fermi_level_per_eV_per_atom_of_its_element": {"Pd 4d": 0.49, "Rh 4d": 1.0, "Te 5s": 0.088, "Te 5p": 0.61}}, "structure": {"cell": {"a": 5.89, "b": 12.96, "c": 5.77}, "sites": [["Pd", "4a", 0, 0, 0.25], ["Pd", "8j", 0.2495, 0.1551, 0], ["Rh", "4b", 0.5, 0, 0.25], ["Te", "8j", 0.2351, 0.3634, 0]], "relaxed_in": "r²SCAN", "starting_structure": "a calculated one from the Alexandria database"}, "ground_state": {"method": "r²SCAN", "program": "our DFT code", "energy_above_hull_meV_per_atom": 87, "magnetic_order": "none"}, "notes_on_the_results": {"notes": ["Within 1.5 eV of the Fermi level the density of states, per eV and atom and averaged over about 0.1 eV, is highest (2.39) at the lower end of that range. Within 1.5 eV of the Fermi level it is lowest (0.26) at −0.70 eV."]}, "run_times": {"this_property": ["Our DFT code, r²SCAN single point with density of states (12 atoms, 7×7×7 k-mesh, 13×13×13 k-mesh for the density of states): 50 s on 16 vCPUs (Intel Xeon)."]}}